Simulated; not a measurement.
{"formula": "Zr6C3O2", "space_group": "C2/m", "property": "Bader charges", "method": {"name": "r²SCAN, with Bader's analysis of the density", "program": "our DFT code", "known_error": "In our tests on over 100 crystals, our DFT code's and VASP's mean charges of an element differed by 0.01 e in the median, and by about 0.3 e at most, in perchlorates, where our DFT code's match a calculation with all the electrons."}, "notes": ["Sites are numbered by element in the order of the structure's list, and are given only where an element's atoms differ by 0.05 e or more.", "A Bader charge is not an oxidation state: in a salt it's usually smaller, and in an alloy it also counts how the atoms share the space.", "Our own script averages the atoms' charges, and gives any maximum of the density on a bond between two like atoms of a non-metal or metalloid to those atoms.", "Electrons between the atoms, as in an electride, count as an atom's unless the density has a maximum there."], "values": {"mean_charges_e": {"Zr": 1.62, "C": -2.23, "O": -1.52}, "charges_of_unlike_sites_e": {"Zr1": 1.66, "Zr2": 1.61}, "mean_basin_volumes_Å3": {"Zr": 14.2, "C": 14.4, "O": 11.7}}, "structure": {"cell": {"a": 5.715, "b": 9.884, "c": 5.693, "beta": 109.53}, "sites": [["Zr", "4i", 0.2482, 0, 0.7676], ["Zr", "8j", 0.2426, 0.1708, 0.2394], ["C", "2a", 0, 0, 0], ["C", "4g", 0, 0.3332, 0], ["O", "4h", 0, 0.1653, 0.5]], "relaxed_in": "r²SCAN", "starting_structure": "a calculated one from the Alexandria database"}, "ground_state": {"method": "r²SCAN", "program": "our DFT code", "energy_above_hull_meV_per_atom": 0, "magnetic_order": "none"}, "run_times": {"this_property": ["Our DFT code, r²SCAN single point with Bader charges (11 atoms, 576 k-points): 7 s on 16 vCPUs (AMD EPYC)."]}}